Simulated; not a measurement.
{"formula": "ScSbTe3", "space_group": "Pnma", "property": "lattice thermal conductivity", "of": {"temperature_K": 600}, "method": {"name": "the phonons' Boltzmann equation with three-phonon, four-phonon and isotope scattering, and wave-like tunnelling between branches, on forces from r²SCAN+rVV10", "program": "The DFT code, phono3py 4.13 and FourPhonon 1.3, with our own scripts for the force constants", "known_error": "In our test of r²SCAN+rVV10 near 300 K on 14 crystals of layers or chains, and none of molecules, it was typically a factor of 1.4 from the measured value, and mostly too high."}, "notes": ["The crystal is taken as perfectly ordered, and any mixing of its elements on one kind of site, as in a solid solution, would usually lower the conductivity, and greatly if their masses differ widely.", "The conductivity is a mean over directions, for the perfect lattice as it is at 0 K, whether or not that survives to this temperature.", "The force constants were fitted to the forces in 70 randomly displaced supercells, with Born charges found by perturbation theory with r²SCAN.", "The strongest bonds set the cubic forces' share, which says little of a loosely held atom.", "The carriers' medians are weighted by the heat that each mode carries, and that of the free path needn't be the product of the other two. These medians follow whichever modes still carry the heat, so more scattering can raise them.", "Branches are counted from the lowest at each wavevector.", "The phonons' mesh has 375 wavevectors, and a listed mode's share of the heat is that of all its equivalent wavevectors together. The modes nearest Γ also stand for the longer waves that the mesh misses, so their shares, and those of the lowest frequencies, depend on the mesh. The four-phonon rates are sampled at random, so the lifetime and share of a mode that is scattered mostly that way can be far off.", "Tunnelling between branches is in the conductivity, and is left out of the shares of the heat and of the medians.", "An element's sites are numbered in the order in which the structure lists them.", "Wavevectors q are in the reciprocal axes of the conventional cell.", "The values leave out spin–orbit coupling.", "The remaining notes are on the crystal's structure and ground state.", "Without spin–orbit coupling, a narrow gap in r²SCAN+rVV10 of a compound of Sb, Te, Hg or Tl can be too wide as well as too narrow.", "With spin–orbit coupling a gap in r²SCAN+rVV10 is usually too narrow, so it needn't be nearer the real one than the gap without."], "caution": "Some of these results are doubtful; see the notes after them.", "values": {"conductivity_W_per_m_K": 0.57, "conductivity_by_axis_W_per_m_K": {"a": null, "b": 1.0, "c": null}, "isotopically_pure_conductivity_W_per_m_K": 0.57, "conductivity_in_100_nm_grains_W_per_m_K": 0.49, "frequency_below_which_heat_is_carried_in_100_nm_grains_cm-1": {"50%": 38, "90%": 89}, "percent_of_heat_by_the_lowest_three_branches_in_100_nm_grains": 38, "lattice_thermal_diffusivity_mm2_per_s": 0.45, "isochoric_heat_capacity_MJ_per_m3_K": 1.27, "heat_carriers": {"median_free_path_nm": 6.2, "median_speed_km_per_s": 1.3, "median_lifetime_ps": 5.3, "percent_of_heat_capacity_that_carries_half_the_heat": 1.3}, "frequency_below_which_heat_is_carried_cm-1": {"50%": 28, "90%": 80}, "percent_of_heat_by_frequency_cm-1": {"0 to 20": 36, "20 to 40": 24, "40 to 60": 17, "60 to 80": 13, "80 to 100": 3, "100 to 120": 0, "120 to 140": 1, "140 to 160": 1, "over 160": 5}, "percent_of_heat_by_branch": {"1": 16, "2": 18, "3": 13, "4": 5, "5": 6, "6": 4, "7 to 60": 38}, "modes_that_carry_the_most_heat": [{"branch": 3, "at": "q = (0, 1/15, 1/5)", "equivalent_wavevectors": 4, "frequency_cm-1": 20, "speed_km_per_s": 3.0, "lifetime_ps": 17, "percent_of_heat": 3.3}, {"branch": 3, "at": "q = (1/5, 0, 0)", "equivalent_wavevectors": 2, "frequency_cm-1": 17, "speed_km_per_s": 2.5, "lifetime_ps": 28, "percent_of_heat": 2.9}, {"branch": 3, "at": "q = (0, 1/15, 0)", "equivalent_wavevectors": 2, "frequency_cm-1": 18, "speed_km_per_s": 3.2, "lifetime_ps": 17, "percent_of_heat": 2.5}, {"branch": 2, "at": "q = (0, 1/15, 1/5)", "equivalent_wavevectors": 4, "frequency_cm-1": 13, "speed_km_per_s": 2.0, "lifetime_ps": 26, "percent_of_heat": 2.3}, {"branch": 2, "at": "q = (1/5, 1/15, 0)", "equivalent_wavevectors": 4, "frequency_cm-1": 13, "speed_km_per_s": 1.5, "lifetime_ps": 37, "percent_of_heat": 2.2}, {"branch": 2, "at": "q = (0, 1/15, 0)", "equivalent_wavevectors": 2, "frequency_cm-1": 12, "speed_km_per_s": 2.2, "lifetime_ps": 33, "percent_of_heat": 2.1}, {"branch": 1, "at": "q = (1/5, 1/15, 1/5)", "equivalent_wavevectors": 8, "frequency_cm-1": 13, "speed_km_per_s": 1.5, "lifetime_ps": 21, "percent_of_heat": 2.0}, {"branch": 2, "at": "q = (1/5, 0, 1/5)", "equivalent_wavevectors": 4, "frequency_cm-1": 15, "speed_km_per_s": 1.8, "lifetime_ps": 23, "percent_of_heat": 2.0}], "heat_capacity_weighted_anharmonic_linewidth_percent_of_frequency": 5.1, "that_linewidth_without_four_phonon_scattering_percent": 3.2, "cubic_forces_at_classical_thermal_displacements_percent_of_harmonic": 29, "four_phonon_percent_of_heat_carrying_phonons_scattering": 21, "tunnelling_percent_of_conductivity": 18}, "structure": {"cell": {"a": 10.54, "b": 4.187, "c": 14.708}, "sites": [["Sc", "4c", 0.1518, 0.25, 0.0357], ["Sb", "4c", 0.047, 0.25, 0.6447], ["Te", "4c", 0.1666, 0.25, 0.4688], ["Te", "4c", 0.2885, 0.25, 0.2102], ["Te", "4c", 0.4944, 0.25, 0.6212]], "relaxed_in": "r²SCAN+rVV10", "starting_structure": "a calculated one from the Alexandria database"}, "ground_state": {"method": "r²SCAN+rVV10", "program": "dft", "energy_above_hull_meV_per_atom": 21, "magnetic_order": "none"}, "notes_on_the_results": {"notes": ["The lowest value by direction isn't settled, since much of it is tunnelling between modes, which this method overestimates across weakly bound layers or chains. So only the highest counts as a value. The middle principal value, 0.44, may be too high, since 25% of it is tunnelling between modes, which this method overestimates across weakly bound chains or molecules.", "The conductivity would be 29% higher without four-phonon scattering, and 2% lower in the relaxation-time approximation.", "Our own correction for the longest sound waves, which phono3py's mesh samples poorly, gives 11% of the conductivity.", "The grains' walls are taken to scatter every phonon. The conductivity in grains includes 0.10 W/(m K) of tunnelling, which was calculated again with the walls' scattering added to the modes' widths.", "Tunnelling isn't calculated again for the mean values without four-phonon scattering and with one isotope of each element, but is held at 0.10 W/(m K).", "By the fitted force constants, the lowest optical mode at Γ is 22 cm⁻¹, moving the atoms mostly along a, with 66% of its kinetic energy on Te (34% on Te2 and 20% on Te3) and 27% on Sb; and the lowest mode of the waves that double the cell, at q = (0, 0, 1/2), is 16 cm⁻¹, moving the atoms mostly along a, with 69% of its kinetic energy on Te (24% on Te2 and 23% on Te3) and 23% on Sb. Under 40 cm⁻¹ the fit can be off by tens of cm⁻¹, and can hide a weak instability. A mode can be low because its atoms are heavy, so these shares needn't show which atom is held most loosely.", "At 600 K its phonons are strongly damped. Heat then also shifts their frequencies, which is left out, and can change the value by a third or more.", "A separate calculation of its harmonic spectrum, by frozen waves, found no imaginary mode at its own wavevectors.", "The remaining notes are on the crystal's structure and ground state.", "The ground state's band edges weren't searched for again with spin–orbit coupling, so its gap with that may be too wide."]}, "run_times": {"this_property": ["Drawing of randomly displaced supercells: 1 s on 4 vCPUs (Intel Xeon).", "r²SCAN+rVV10 single point, 74 runs: from 15 s (80 atoms, 2 k-points) to 2.2 min (100 atoms, 12 k-points) on 16 vCPUs (AMD EPYC), summing to 42 min.", "r²SCAN DFPT permittivity and Born charges with their ground state (20 atoms, 48 k-points, 180-point k-mesh for the density and further k-points of its own for the field's response): 9.1 min on 16 vCPUs (AMD EPYC).", "phono3py and FourPhonon, phonon Boltzmann transport with three-phonon scattering and randomly sampled four-phonon processes, after a fit of force constants to given forces (20 atoms, 375 three-phonon q-points): 4.5 min on 16 vCPUs (AMD EPYC).", "Together these used 15 vCPU-hours."]}}